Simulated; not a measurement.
{"formula": "CaZn3Al2", "space_group": "Cmcm", "property": "Bader charges", "method": {"name": "r²SCAN, with Bader's analysis of the density", "program": "our DFT code", "known_error": "In our tests on over 100 crystals, our DFT code's and VASP's mean charges of an element differed by 0.01 e in the median, and by about 0.3 e at most, in perchlorates, where our DFT code's match a calculation with all the electrons."}, "notes": ["Sites are numbered by element in the order of the structure's list, and are given only where an element's atoms differ by 0.05 e or more.", "A Bader charge is not an oxidation state: in a salt it's usually smaller, and in an alloy it also counts how the atoms share the space.", "Our own script averages the atoms' charges, and gives any maximum of the density on a bond between two like atoms of a non-metal or metalloid to those atoms.", "Electrons between the atoms, as in an electride, count as an atom's unless the density has a maximum there."], "structure": {"cell": {"a": 9.768, "b": 8.266, "c": 5.486}, "sites": [["Ca", "4c", 0, 0.1754, 0.25], ["Zn", "4c", 0, 0.5549, 0.25], ["Zn", "8g", 0.153, 0.7901, 0.25], ["Al", "8e", 0.2807, 0, 0]], "relaxed_in": "r²SCAN", "starting_structure": "a calculated one from the Alexandria database"}, "values": {"mean_charges_e": {"Ca": 1.38, "Zn": -1.03, "Al": 0.85}, "charges_of_unlike_sites_e": {"Zn1": -1.2, "Zn2": -0.94}, "mean_basin_volumes_Å3": {"Ca": 14.9, "Zn": 22.6, "Al": 14.0}}, "ground_state": {"method": "r²SCAN", "program": "our DFT code", "energy_above_hull_meV_per_atom": 78, "magnetic_order": "none"}, "run_times": {"this_property": ["Our DFT code, r²SCAN single point with Bader charges (12 atoms, 420 k-points): 19 s on 16 vCPUs (AMD EPYC)."]}}